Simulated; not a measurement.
{"formula": "Sr2CaWO6", "space_group": "P2_1/c", "property": "point defect", "of": {"defect": "O vacancy", "site": ["O", "4e", 0.2691, 0.7325, 0.4524]}, "method": {"name": "HSE06 supercell at one k-point, with the atoms held where r²SCAN left them after a search in PBEsol, and corrected for its size, with a higher spin's energy counted from its closed shell's by a second code", "program": "VASP 6.6.1, with our DFT code for the band gap and the permittivities, our DFT code for the energy of a higher spin against its closed shell, and pydefect 0.10.1 for the correction", "known_error": "Seven anion vacancies' levels were 0.5 eV from measured ones on average. None of those checks against measurement had a state whose energy was counted from its closed shell's by a second code, as one is here."}, "notes": ["Charges from +2 to 0 were calculated, in a supercell of 80 atoms whose images lie 11.5 Å apart. There, at one mean-value k-point, away from Γ, VASP relaxed nine defect structures with PBEsol, and then, with r²SCAN, the best at each charge that the defect held. A relaxation stops, often at its first step in the second functional, once it is predicted to gain under 4 meV more in the first or 8 meV in the second, and that gain is counted. One that runs out of steps may have up to 50 meV left. The size correction (after Kumagai and Oba) uses a static permittivity of 19 to 21 by axis. Of three sites it is on the one that is lowest at a charge of +2, by 0.00 and 0.06 eV in PBEsol. Its other charges were started only there, and on another site its levels may differ.", "In such a compound of W, HSE06's gap may be too wide as well as too narrow, and the levels' depths err with it.", "The remaining notes are on the crystal's structure and ground state.", "In a wide-gap oxide of Ti, V, Nb, Ta, Mo or W, the gap in r²SCAN is typically 0 to 15% below the measured edge of absorption, by our tests."], "caution": "Some of these results are doubtful; see the notes after them.", "structure": {"cell": {"a": 5.759, "b": 5.876, "c": 10.026, "beta": 125.22}, "sites": [["Sr", "4e", 0.2391, 0.0426, 0.7485], ["Ca", "2a", 0, 0, 0], ["W", "2d", 0.5, 0, 0.5], ["O", "4e", 0.1918, 0.1874, 0.4602], ["O", "4e", 0.2691, 0.7325, 0.4524], ["O", "4e", 0.3557, 0.0271, 0.2733]], "relaxed_in": "r²SCAN", "starting_structure": "a measured one from the Crystallography Open Database"}, "values": {"host_band_gap_eV": 4.63, "stable_charges": [2, 1, 0], "further_charges_may_be_stable": true, "transition_levels": [{"charges": "+2/+1", "above_valence_band_eV": 3.66, "below_conduction_band_eV": 0.97}, {"charges": "+1/0", "above_valence_band_eV": 4.12, "below_conduction_band_eV": 0.5}]}, "ground_state": {"method": "r²SCAN", "program": "our DFT code", "energy_above_hull_meV_per_atom": 0, "magnetic_order": "none"}, "notes_on_the_results": {"notes": ["VASP then ran HSE06 on three of the defect's structures and on the perfect cell, with the atoms held. Those are the states that were stable in r²SCAN or might become so, and the hybrid hasn't tested any other charge. The valence-band top is the perfect cell's highest level, moved by r²SCAN's step from its k-point to the true top, and the gap of 4.6 eV is HSE06's by our DFT code. These values leave out spin–orbit coupling, which narrows the ground state's gap by 0.04 eV.", "As the Fermi level rises through the gap, the defect's charge goes from +2 to +1, then 0. (+2/+1) lies 3.66 eV above the valence-band top and 0.97 eV below the conduction-band bottom. (+1/0) lies 4.12 eV above the valence-band top and 0.50 eV below the conduction-band bottom. No negative state was found to be stable in the gap.", "Counting from the valence-band top, the study from r²SCAN's energies, in the same gap, has (+2/+1) at 3.57 eV; (+1/0) at 4.18 eV.", "At a charge of +2, its nearest W (at first 1.93 Å away) moves about 0.25 Å outwards, and its nearest Ca (at first 2.31 Å away) moves about 0.1 Å outwards. At a charge of +1, with one unpaired electron and 46% of the atoms' spin on one W, its nearest W (at first 1.93 Å away) moves about 0.1 Å outwards, and its nearest Ca (at first 2.31 Å away) moves by under 0.05 Å on average. At a charge of 0, with two unpaired electrons and 51% of the atoms' spin on one W, its nearest W (at first 1.93 Å away) moves about 0.05 Å outwards, and its nearest Ca (at first 2.31 Å away) moves about 0.05 Å outwards.", "Where a closed shell's last filled and first empty orbitals lay close in energy and were at least partly localised, our DFT code relaxed it in r²SCAN both without spin and as a triplet. For the charge of 0, where they lay 0.58 eV apart, the triplet was then relaxed in VASP too, and there it lies 0.02 eV lower than the closed shell, and so takes its place. So the spin at 0 is unsure in r²SCAN. Our DFT code then ran HSE06 on both spins, each held at its own structure in r²SCAN. The higher spin's energy is VASP's for the closed shell plus our DFT code's difference, and its atoms' spins are our DFT code's, by Hirshfeld's partition. In HSE06 the triplet at 0 is 0.07 eV lower than the closed shell, and takes its place. That is too near for HSE06 to settle the spin. No state with opposed spins and no net moment was sought.", "No run was made at a negative charge, since the search stops where PBEsol shows no level of the defect's own for more electrons, so such a state isn't ruled out.", "Each charge's spin was chosen at a k-point that splits degenerate levels, and in PBEsol unless another came close there or a triplet was run as above, so a higher one may be the true one."]}, "run_times": {"this_property": ["Our DFT code, r²SCAN single point (20 atoms, 36 k-points): 10 s on 4 vCPUs (Intel Xeon).", "Our DFT code, HSE06 single point with band energies (20 atoms, 24 k-points, bands at 5 k-points): 2.0 min on 16 vCPUs (AMD EPYC).", "Our DFT code, r²SCAN single point with band energies (20 atoms, 64 k-points, bands at 4 k-points): 17 s on 4 vCPUs (AMD EPYC).", "Our DFT code, r²SCAN DFPT Γ-point phonons, permittivity and Born charges with their ground state (20 atoms, 36 k-points, further k-points of its own for the field's response): 57 s on 16 vCPUs (AMD EPYC).", "pydefect, finite-size charge corrections, 10 runs: 2 to 3 s each on 4 vCPUs, summing to 22 s.", "Our DFT code, r²SCAN relaxation of a supercell's atoms, to compare its spins, 2 runs (79 atoms, 1 k-point): 2.3 min (3 steps) and 10 min (spin-polarised, 6 steps) on 4 vCPUs (Intel Xeon).", "Our DFT code, HSE06 single point of a supercell, to compare its spins, 2 runs (79 atoms, 1 k-point): 2.6 min and 17 min (spin-polarised) on 4 vCPUs (Intel Xeon).", "Its runs, timed or not, include those on the perfect crystal, and the semilocal search for the defect's structures."]}}